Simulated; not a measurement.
{"stack_from_the_bottom_up": "Ru(0001) | about 5 Å of melt-quenched TaN | Ru(0001)", "subject": "The electrical resistance and the adhesion of a thin melt-quenched film between two conductors, as at the floor of a via in a chip's wiring.", "series": ["Conductors on both sides of about 5 Å of melt-quenched TaN (what changes is the conductor)", "Films of melt-quenched TaN between two crystals of Ru(0001) (what changes is the film's thickness)"], "method": {"structure": "Plane-wave PAW r²SCAN in our DFT code, at 0 K, with a smooth cutoff centred on 510 eV and no spin–orbit coupling. The slab has 152 atoms and 76 Å², with vacuum beyond it and a dipole correction. Its crystals share one plane lattice, at which each bulk was relaxed along the normal. Each lead's outer planes keep that bulk's spacing, and the upper ones move as one block. The rest was relaxed with 12 k-points in the plane and 0.2 eV of Gaussian smearing, without spin.", "search": "The film's atoms were placed at random and heated to 5250 K between frozen leads, at a chosen density, on the learned potential PET-MAD-XS. It was cooled at once or within up to 7 ps (with every mass set to 40 u), and then briefly warmed to 700 K with the leads and its thickness free. Of 45 such quenches, PET-MAD picked the lowest that kept both leads whole and were nowhere much ordered, or else the least ordered. r²SCAN relaxed 3, which can order one further, and its lowest is given. So they're small samples of a very fast quench, chosen against order, and neither the film's lowest form nor a deposited film.", "resistance": "Landauer transmission at zero bias between two semi-infinite perfect crystals, from plane-wave PAW DFT in our DFT code, in r²SCAN, PBEsol and LAK (the meta-GGA of Lebeda, Aschebrock and Kümmel), all on one structure. The junction's potential comes from a slab of 284 atoms, with about 15 Å or more of each crystal, k-points that span 38 Å or more, a Gaussian smearing of 0.1 eV and no search for lower electronic states. Each crystal's potential comes from a bulk run of its own. The plane waves fade out smoothly around 510 eV in r²SCAN, 480 eV in PBEsol and 570 eV in LAK. The conductance per area, G, is averaged over the electrons' energies at 300 K, with the atoms at rest, and is summed over 74 inequivalent k-points in r²SCAN, on a fixed mesh of 12×12. With G₁ and G₂ the perfect crystals' ballistic conductances, the specific resistance is 1/G − (1/G₁ + 1/G₂)/2, a formula that takes the arriving electrons' directions to be randomised. 1 fΩ m² is 10⁻¹⁵ Ω m².", "adhesion": "The stack is parted at the weakest rigid cut that was found, which may run through the film, along one of its faces or just inside a lead. The rigid work of separation leaves each half's atoms as they were. The potentials ranked 72 partings, and r²SCAN their best 2. The relaxed work is the same cut's, and is lowered by any energy that the quenched film frees by rearranging, so that cut or another may relax to much less. The whole film is also parted rigidly from each lead, which strips off any of its light atoms that have bonded to that lead, and can leave one with no neighbour. Each half keeps the stack's plane lattice, and for the relaxed work was shaken and relaxed by r²SCAN, with no search for reconstructions. The energies are single points with 24 k-points and 0.15 eV of smearing, extrapolated to none, each with a search for lower electronic states, which tries other magnetic orders in r²SCAN only. PBEsol and RPBE use r²SCAN's structures, scaled evenly to their own mean volume of the two leads."}, "checks_and_errors": {"resistance": "This method missed its lab check. On sharp joins of 27 pairs of elemental metals, the main method differed from the resistances measured in cold, mostly sputtered multilayers by a factor of 1.8 on average, with 16 too high, and several off by over threefold. A magnet counted by a quarter of the sum of its two spins' resistances. Without the 4 pairs that mix most in those samples the mean factor was 1.6. Where two pairs' measurements differ by over 75%, it ordered them rightly 83% of the time. Through a layer of h-BN it was many orders of magnitude under the one measurement, whose transferred sheet may not have been in clean contact. We found no usable measurement for a conducting liner, a residue or a compound's join. As a second code, SIESTA with TBtrans repeated 88 of our smaller junctions in PBEsol, on the same structures and by the same formula. Of those, 53 had a liner or residue, and 81 were drawn at random. It gave no result on 2 more. It hadn't finished 2 more. Our DFT code's whole resistance differed from SIESTA's by a median 1.9%, and by at most 17%.", "adhesion": "Works of adhesion missed our lab check, on 12 similar pairs, nearly all with Cu. Clean cells at 0 K differed from the measurements, most of which were made hot, by 99% of their size on average (10 too high).", "our_tests_of_these_stacks": "In 12 stacks without a quenched film, longer leads with refined k-points moved the resistance by under 4%, but by 9% through graphene, and in eight denser k-points moved the work by under 1%. The other samples show how much the arrangement matters. No wider repeat or slower quench was tried.", "limits": "Each sample is one small periodic patch, whose atoms are at rest. Semilocal functionals can make an oxide or a nitride conduct too well."}, "layers_in_r²SCAN": {"lower Ru": {"crystal": "hcp", "surface_cells": 12, "principal_strains_in_the_plane_percent": [0.0, 0.0], "strain_along_the_normal_percent": 0.0}, "TaN": {"atoms": {"Ta": 16, "N": 16}, "atoms_per_nm2": 42.1, "range_of_their_heights_A": 4.47}, "upper Ru": {"crystal": "hcp", "surface_cells": 12, "principal_strains_in_the_plane_percent": [0.0, 0.0], "strain_along_the_normal_percent": 0.0, "least_angle_between_its_closest_rows_and_those_of_the_crystal_below_deg": 0}}, "resistance": {"by_method": {"r²SCAN": {"specific_resistance_fOhm_m2": 2.57, "conductance_per_fOhm_m2": 0.316, "perfect_crystal's_ballistic_conductance_per_fOhm_m2": 1.69, "percent_of_channels_reflected": 81.3, "change_in_the_resistance_on_every_other_k_point_percent": -0.6}, "PBEsol": {"specific_resistance_fOhm_m2": 2.35, "conductance_per_fOhm_m2": 0.3397, "perfect_crystal's_ballistic_conductance_per_fOhm_m2": 1.68, "percent_of_channels_reflected": 79.8, "change_in_the_resistance_on_every_other_k_point_percent": -0.1}, "LAK": {"specific_resistance_fOhm_m2": 2.77, "conductance_per_fOhm_m2": 0.2977, "perfect_crystal's_ballistic_conductance_per_fOhm_m2": 1.7, "percent_of_channels_reflected": 82.5, "change_in_the_resistance_on_every_other_k_point_percent": -0.4}}, "range_across_methods_as_percent_of_their_mean": 16.4, "what_it_adds_to_a_via_of_10_by_10_nm_in_r²SCAN_ohm": 25.7}, "adhesion": {"the weakest cut": {"rigid_work_of_separation_J_m2": {"r²SCAN": 4.33, "PBEsol": 4.47, "RPBE": 3.39}, "relaxed_work_of_separation_J_m2": {"r²SCAN": 1.66, "PBEsol": 1.98, "RPBE": 0.97}, "where": "The cut leaves 8 N + 8 Ta of the film below it and 8 N + 8 Ta above.", "work_functions_of_the_relaxed_faces_in_r²SCAN_eV": {"lower half": 4.09, "upper half": 4.32}}, "lower Ru | TaN": {"rigid_work_of_parting_the_whole_film_from_that_lead_J_m2": {"r²SCAN": 5.22, "PBEsol": 5.43, "RPBE": 4.44}}, "TaN | upper Ru": {"rigid_work_of_parting_the_whole_film_from_that_lead_J_m2": {"r²SCAN": 4.93, "PBEsol": 5.12, "RPBE": 4.16}}}, "other_samples": [{"r²SCAN_energy_over_the_given_form_J_m2": 0.394, "r²SCAN_specific_resistance_fOhm_m2": 2.61, "r²SCAN_rigid_work_of_separation_J_m2": 4.11, "r²SCAN_relaxed_work_of_separation_J_m2": 1.77, "notes": ["The film is disordered, apart from any layering.", "The cut leaves 8 N + 8 Ta of the film below it and 8 N + 8 Ta above.", "As the halves relaxed, 24 of the film's 32 atoms moved by over 0.5 Å, and the furthest went 1.7 Å."]}, {"r²SCAN_energy_over_the_given_form_J_m2": 0.563, "r²SCAN_specific_resistance_fOhm_m2": 2.56, "r²SCAN_rigid_work_of_separation_J_m2": 4.8, "r²SCAN_relaxed_work_of_separation_J_m2": 2.69, "notes": ["The film is disordered, apart from any layering.", "The cut parts the whole film cleanly from the lower lead.", "As the halves relaxed, 12 of the film's 32 atoms moved by over 0.5 Å, and the furthest went 2.5 Å."]}], "with_copper_for_comparison": {"Cu(111) | about 5 Å of melt-quenched TaN | Cu(111)": {"specific_resistance_fOhm_m2": {"r²SCAN": 2.07, "PBEsol": 1.98, "LAK": 2.16}, "rigid_work_of_separation_J_m2": {"r²SCAN": 2.69, "PBEsol": 2.87, "RPBE": 1.98}, "notes": ["The cut parts the whole film cleanly from the upper lead."]}}, "bonds_and_charges_in_r²SCAN": {"TaN": {"its_atoms": {"N": {"atoms": 16, "mean_bader_charge_e": -1.6}, "Ta": {"atoms": 16, "mean_bader_charge_e": 1.89}}, "their_neighbours": {"N-N": {"shortest_A": 2.4}, "N-Ru": {"shortest_A": 1.99, "within_2.59_A": {"for_each_atom": 0.6, "mean_A": 2.19}}, "N-Ta": {"shortest_A": 1.98, "within_2.59_A": {"for_each_atom": 4.2, "mean_A": 2.14}}, "Ta-N": {"shortest_A": 1.98, "within_2.59_A": {"for_each_atom": 4.2, "mean_A": 2.14}}, "Ta-Ru": {"shortest_A": 2.55, "within_3.48_A": {"for_each_atom": 3.1, "mean_A": 2.84}}, "Ta-Ta": {"shortest_A": 2.77, "within_3.48_A": {"for_each_atom": 6.0, "mean_A": 3.13}}}, "the_leads'_atoms_that_it_touches_beyond_that_range": {"Ru": {"atoms": 24, "mean_bader_charge_e": -0.21}}}, "the leads' deeper relaxed planes": {"lower Ru": {"Ru": {"atoms": 24, "mean_bader_charge_e": 0.01}}, "upper Ru": {"Ru": {"atoms": 24, "mean_bader_charge_e": 0.01}}}, "net_bader_charge_e_per_nm2": {"lower Ru": -3.0, "TaN": 6.2, "upper Ru": -3.2}}, "notes": ["The film is disordered, apart from any layering: in its most ordered slice of 16 heavy atoms, the strongest Bragg peak off the normal has 0.73 of a lattice's amplitude, against 0.59 for random places.", "Of its 16 N atoms, the lower lead bonds to 2 and the upper to 2.", "As the halves relaxed, 22 of the film's 32 atoms moved by over 0.5 Å, and the furthest went 2.0 Å.", "r²SCAN found moments of up to 0.8 μB in the rigid lower half and 0.4 μB in the rigid upper half, counting the slab's far faces.", "RPBE found moments of up to 0.5 μB in the rigid lower half, counting the slab's far faces."], "structure": {"about": "The relaxed slab. Its first 24 atoms and its next 24 are perfect crystal, which the lower and the upper lead continue.", "cell_A": [[9.3681, 0.0, 0.0], [-4.684, 8.113, 0.0], [0.0, 0.0, 38.0]], "atoms_A": [["Ru", 0.0, 0.0, 8.631], ["Ru", 0.0, 2.704, 8.631], ["Ru", 0.0, 5.409, 8.631], ["Ru", 4.684, 0.0, 8.631], ["Ru", 4.684, 2.704, 8.631], ["Ru", 4.684, 5.409, 8.631], ["Ru", -2.342, 6.761, 8.631], ["Ru", 2.342, 1.352, 8.631], ["Ru", 2.342, 4.057, 8.631], ["Ru", 2.342, 6.761, 8.631], ["Ru", 7.026, 1.352, 8.631], ["Ru", -2.342, 4.057, 8.631], ["Ru", -3.903, 6.761, 6.5], ["Ru", 0.781, 1.352, 6.5], ["Ru", 0.781, 4.057, 6.5], ["Ru", 0.781, 6.761, 6.5], ["Ru", 5.465, 1.352, 6.5], ["Ru", 5.465, 4.057, 6.5], ["Ru", -1.561, 5.409, 6.5], ["Ru", 3.123, 0.0, 6.5], ["Ru", 3.123, 2.704, 6.5], ["Ru", 3.123, 5.409, 6.5], ["Ru", 7.807, 0.0, 6.5], ["Ru", -1.561, 2.704, 6.5], ["Ru", 4.404, 3.098, 28.642], ["Ru", 4.404, 0.394, 28.642], ["Ru", -0.28, 5.802, 28.642], ["Ru", -0.28, 3.098, 28.642], ["Ru", 9.088, 0.394, 28.642], ["Ru", 4.404, 5.802, 28.642], ["Ru", 2.062, 4.45, 28.642], ["Ru", 2.062, 1.746, 28.642], ["Ru", -2.622, 7.154, 28.642], ["Ru", 6.746, 4.45, 28.642], ["Ru", 6.746, 1.746, 28.642], ["Ru", 2.062, 7.154, 28.642], ["Ru", 5.185, 1.746, 30.773], ["Ru", 0.5, 7.154, 30.773], ["Ru", 0.5, 4.45, 30.773], ["Ru", 0.5, 1.746, 30.773], ["Ru", 5.185, 7.154, 30.773], ["Ru", 5.185, 4.45, 30.773], ["Ru", 2.842, 3.098, 30.773], ["Ru", 2.842, 0.394, 30.773], ["Ru", -1.842, 5.802, 30.773], ["Ru", 7.527, 3.098, 30.773], ["Ru", 7.527, 0.394, 30.773], ["Ru", 2.842, 5.802, 30.773], ["Ru", 5.452, 6.76, 15.021], ["Ru", 0.776, 1.269, 15.107], ["Ru", 0.666, 4.087, 15.096], ["Ru", 0.785, 6.797, 14.989], ["Ru", 5.475, 1.344, 15.085], ["Ru", 5.491, 4.023, 14.952], ["Ru", -1.574, 5.426, 14.938], ["Ru", -1.539, 8.104, 15.062], ["Ru", 3.161, 2.678, 14.971], ["Ru", 3.113, 5.461, 14.995], ["Ru", 3.102, 8.081, 14.941], ["Ru", 7.775, 2.722, 15.1], ["Ru", 9.353, 0.008, 12.867], ["Ru", 0.0, 2.692, 12.943], ["Ru", 0.002, 5.401, 12.907], ["Ru", 4.668, 0.008, 12.863], ["Ru", 4.685, 2.688, 12.885], ["Ru", 4.683, 5.416, 12.877], ["Ru", -2.355, 6.785, 12.884], ["Ru", 2.333, 1.361, 12.919], ["Ru", 2.343, 4.03, 12.842], ["Ru", 2.326, 6.757, 12.851], ["Ru", 7.021, 1.348, 12.881], ["Ru", -2.334, 4.05, 12.87], ["Ru", -3.909, 6.767, 10.765], ["Ru", 0.781, 1.357, 10.757], ["Ru", 0.768, 4.049, 10.774], ["Ru", 0.767, 6.762, 10.745], ["Ru", 5.462, 1.352, 10.771], ["Ru", 5.466, 4.056, 10.752], ["Ru", -1.565, 5.412, 10.767], ["Ru", 3.117, 0.005, 10.768], ["Ru", 3.125, 2.695, 10.752], ["Ru", 3.121, 5.403, 10.763], ["Ru", 7.806, -0.002, 10.76], ["Ru", -1.553, 2.703, 10.782], ["Ru", 5.175, 1.733, 22.301], ["Ru", 0.527, 7.253, 22.257], ["Ru", 0.526, 4.404, 22.181], ["Ru", 0.516, 1.714, 22.352], ["Ru", 5.121, 7.172, 22.264], ["Ru", 5.102, 4.448, 22.32], ["Ru", 2.903, 3.037, 22.333], ["Ru", 2.858, 0.425, 22.269], ["Ru", -1.948, 5.865, 22.151], ["Ru", 7.535, 3.073, 22.112], ["Ru", 7.531, 0.394, 22.277], ["Ru", 2.887, 5.841, 22.229], ["Ru", 4.417, 3.088, 24.438], ["Ru", 4.427, 0.389, 24.394], ["Ru", -0.287, 5.812, 24.368], ["Ru", -0.299, 3.126, 24.333], ["Ru", 9.089, 0.388, 24.413], ["Ru", 4.395, 5.786, 24.402], ["Ru", 2.024, 4.449, 24.382], ["Ru", 2.065, 1.73, 24.423], ["Ru", -2.616, 7.129, 24.368], ["Ru", 6.749, 4.446, 24.367], ["Ru", 6.774, 1.771, 24.375], ["Ru", 2.074, 7.154, 24.412], ["Ru", 5.196, 1.741, 26.519], ["Ru", 0.496, 7.149, 26.511], ["Ru", 0.489, 4.448, 26.507], ["Ru", 0.493, 1.757, 26.513], ["Ru", 5.186, 7.15, 26.51], ["Ru", 5.189, 4.452, 26.524], ["Ru", 2.836, 3.101, 26.512], ["Ru", 2.844, 0.38, 26.513], ["Ru", -1.845, 5.796, 26.503], ["Ru", 7.526, 3.105, 26.512], ["Ru", 7.522, 0.401, 26.51], ["Ru", 2.837, 5.795, 26.503], ["N", 8.728, 0.707, 19.496], ["N", 1.779, 2.117, 19.584], ["Ta", 2.206, 4.158, 20.077], ["Ta", -2.401, 6.921, 17.389], ["Ta", 1.312, 0.141, 20.047], ["Ta", -0.972, 4.216, 17.291], ["Ta", 1.568, 5.699, 17.383], ["N", 2.324, 4.078, 16.195], ["Ta", 5.689, 2.92, 17.441], ["N", 3.195, 5.179, 18.627], ["Ta", -0.581, 6.526, 20.081], ["N", 0.882, 0.765, 17.179], ["Ta", 4.79, 0.15, 17.483], ["Ta", 6.663, 1.303, 19.814], ["N", 2.005, 7.693, 18.368], ["N", 0.794, 3.954, 18.394], ["Ta", 3.829, 1.702, 19.937], ["N", 1.344, 5.934, 20.665], ["Ta", -0.252, 2.746, 19.924], ["Ta", 6.073, 4.869, 19.943], ["Ta", 1.929, 2.427, 17.44], ["N", 6.537, 4.875, 17.759], ["N", 5.332, 6.599, 18.937], ["N", -1.529, 8.029, 19.007], ["N", 5.417, 3.029, 19.585], ["Ta", 4.607, 5.464, 17.204], ["N", 7.657, 2.523, 18.301], ["Ta", 8.239, 0.812, 17.322], ["Ta", 3.409, 6.887, 19.84], ["N", -1.337, 4.595, 20.258], ["N", -0.384, 6.2, 17.881], ["N", 3.854, 2.048, 17.727]]}, "run_times": ["r²SCAN relaxation of a bulk crystal, in our DFT code (2 atoms): 8 s on 8 vCPUs (AMD EPYC).", "r²SCAN relaxation of the bulk crystals on their common plane lattice, in our DFT code (2 atoms): 11 s on 8 vCPUs (AMD EPYC).", "melting and quenching of the film with the learned potentials PET-MAD-XS and PET-MAD (152 atoms): 1,109 s on 16 vCPUs (AMD EPYC).", "r²SCAN relaxation of the stack, in our DFT code, 3 runs (152 atoms): 68 to 87 s each on one H200.", "r²SCAN single point, in our DFT code, 21 runs (60 to 152 atoms): 34 to 172 s each on one H200.", "search for the weakest rigid cut with the learned potentials PET-MAD-XS and PET-MAD, 3 runs (152 atoms): 61 to 112 s each on 16 vCPUs (AMD EPYC).", "r²SCAN relaxation of one of the parted halves, in our DFT code, 6 runs (60 to 92 atoms): 10 to 36 s each on one H200.", "PBEsol relaxation of a bulk crystal, in our DFT code (2 atoms): 10 s on 8 vCPUs (AMD EPYC).", "PBEsol single point, in our DFT code, 9 runs (60 to 152 atoms): 17 to 58 s each on one H200.", "RPBE relaxation of a bulk crystal, in our DFT code (2 atoms): 10 s on 8 vCPUs (AMD EPYC).", "RPBE single point, in our DFT code, 9 runs (60 to 152 atoms): 18 to 55 s each on one H200.", "r²SCAN transmission in our DFT code, 3 runs (284 atoms): 175 to 208 s each on one H200.", "PBEsol transmission in our DFT code (284 atoms): 188 s on one H200.", "LAK transmission in our DFT code (284 atoms): 209 s on one H200."]}